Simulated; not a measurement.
{"formula": "ZnAl2Cl8", "space_group": "C2/m", "property": "spin–orbit splittings at the band edges", "method": {"name": "r²SCAN with spin–orbit coupling", "program": "dft", "known_error": "In our tests on 11 semiconductors with no atom heavier than tellurium, r²SCAN's split-off energies were typically 5% under the measured ones (in Carrier and Wei, arXiv:cond-mat/0403409), while its gaps are usually too narrow, and its spin splittings have had only one test against measurement (Sakano et al., arXiv:1205.3005)."}, "notes": ["The bands, and so the gap, were made self-consistent with spin–orbit coupling, with no atom moved.", "The crystal has an inversion, which with time reversal keeps every level twofold, so no band's spins are split.", "The remaining notes are on the crystal's structure and ground state.", "The gap of a halide in r²SCAN+rVV10 is typically 25 to 35% too narrow, by our tests."], "caution": "The crystal's structure or ground state is in some doubt; see the notes after the results.", "values": {"r²SCAN_gap_without_the_coupling_eV": 4.94, "r²SCAN_gap_with_the_coupling_eV": 4.94, "valence_top_at": "Γ", "conduction_bottom_at": "Γ", "valence_spin_splitting_meV": 0, "valence_spin_splitting_coefficient_α_eV_Å": 0, "conduction_spin_splitting_meV": 0, "conduction_spin_splitting_coefficient_α_eV_Å": 0}, "structure": {"cell": {"a": 12.563, "b": 7.513, "c": 5.877, "beta": 92.57}, "sites": [["Zn", "2a", 0, 0, 0], ["Al", "4i", 0.1762, 0, 0.6272], ["Cl", "4i", 0.1674, 0, 0.2596], ["Cl", "4i", 0.3376, 0, 0.7325], ["Cl", "8j", 0.0858, 0.22, 0.7651]], "relaxed_in": "r²SCAN+rVV10", "starting_structure": "a calculated one from the Alexandria database"}, "ground_state": {"method": "r²SCAN+rVV10", "program": "dft", "energy_above_hull_meV_per_atom": 39, "magnetic_order": "none"}, "notes_on_the_results": {"notes": ["Without the coupling, neither edge is a threefold level that lies clear of the other bands, so no split-off energy is given.", "The remaining notes are on the crystal's structure and ground state.", "The crystal's relaxation moved far from the starting structure.", "Another structure of this formula, one built by analogy with a form of MgAl₂Cl₈, in space group C2/c, lies 6 meV per atom below the crystal."]}, "run_times": {"this_property": ["r²SCAN single point, 2 runs (11 atoms): 8 s (30 k-points) and 30 s (150 k-points) on 4 vCPUs (Intel Xeon).", "r²SCAN single point with band energies (11 atoms, 30 k-points, bands at 77 k-points): 5 s on 16 vCPUs (AMD EPYC).", "r²SCAN single point with band energies (11 atoms, 30 k-points, bands at 5 k-points): 12 s on 4 vCPUs (Intel Xeon).", "r²SCAN+SOC single point with band energies (11 atoms, 30 k-points, with a search for the band edges over many further k-points): 9 s on 16 vCPUs (AMD EPYC).", "Together these used 7.1 vCPU-minutes."]}}